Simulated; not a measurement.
{"formula": "Ca3Ag2Zn", "space_group": "P4/mmm", "property": "relaxed structure and formation energy", "method": {"name": "r²SCAN", "program": "dft", "known_error": "On alloys and other crystals with few anions or none in our tests, it missed measured formation enthalpies by 0.05 eV per atom and volumes by 1.5% on average. Its competing phases and elements may have used any of our builds. Put on one zero, their energies agreed within 0.13 meV per atom in nine of ten, but about one magnetic run in fifty ended in another state."}, "notes": ["A learned potential took the relaxation's first steps, and DFT finished it. No distortion of lower symmetry was looked for, except any that an order of spins or orbitals brings, so the crystal may be unstable against one.", "The hull is built from a list of measured and predicted phases of these elements, in the same method. Most of those were relaxed by a learned potential and then loosely by DFT, which in a few left the potential's cell as it was.", "In our tests the cohesive energies of 22 transition metals missed by 0.4 eV per atom on average, and a compound carries its elements' errors in proportion.", "The states at the Fermi level are averaged over about 0.1 eV.", "A label such as Ca1 counts that element's sites, in the structure's order.", "The formation energy is relative to fcc Ca, fcc Ag and hcp Zn.", "Our list of phases has no other structure of this formula, so none was compared."], "structure": {"cell": {"a": 3.669, "c": 11.05}, "sites": [["Ca", "1a", 0, 0, 0], ["Ca", "2g", 0, 0, 0.3366], ["Ag", "2h", 0.5, 0.5, 0.1681], ["Zn", "1d", 0.5, 0.5, 0.5]], "relaxed_in": "r²SCAN", "before_relaxation": {"source": "a calculated one from the Alexandria database", "space_group": "P4/mmm", "cell": {"a": 3.67, "c": 11.302}, "sites": [["Ca", "1a", 0, 0, 0], ["Ca", "2g", 0, 0, 0.336], ["Ag", "2h", 0.5, 0.5, 0.1682], ["Zn", "1d", 0.5, 0.5, 0.5]]}}, "values": {"formation_energy_eV_per_atom": -0.255, "energy_above_hull_meV_per_atom": 37, "cohesive_energy_eV_per_atom": 2.5, "band_gap_eV": 0.0, "states_at_fermi_level_per_eV_per_atom": 0.79, "unenhanced_sommerfeld_coefficient_mJ_per_K2_per_mol_of_atoms": 1.86, "density_g_per_cm3": 4.48, "volume_Å3_per_atom": 24.79, "magnetic_order": "none", "dimensions_of_bonding": 3, "is_polar": false, "nearest_neighbours_Å": {"Ca–Zn": 3.16, "Ca–Ag": 3.19}, "neighbours": {"Ca1": "8 Ag at 3.19 Å and 6 Ca (4 at 3.67 and 2 at 3.72 Å)", "Ca2": "4 Zn at 3.16 Å, 4 Ag at 3.19 Å and 6 Ca (1 at 3.61, 4 at 3.67 and 1 at 3.72 Å)", "Ag": "8 Ca at 3.19 Å, 1 Zn at 3.67 Å and 5 Ag (4 at 3.67 and 1 at 3.71 Å)", "Zn": "8 Ca at 3.16 Å [cube]"}, "shortest_distances_of_other_pairs_Å": {"Zn–Zn": 3.67}, "lowest_mixture_of_other_formulas": [{"formula": "CaAg", "space_group": "Cmcm", "share_of_atoms": 0.417, "formation_energy_eV_per_atom": -0.306, "structure_is_from": "the Materials Project"}, {"formula": "Ca5Ag3", "space_group": "I4/mcm", "share_of_atoms": 0.333, "formation_energy_eV_per_atom": -0.257, "structure_is_from": "the Materials Project"}, {"formula": "CaZn2", "space_group": "Imma", "share_of_atoms": 0.25, "formation_energy_eV_per_atom": -0.318, "structure_is_from": "the Materials Project"}], "energy_above_that_mixture_meV_per_atom": 37}, "notes_on_the_results": {"notes": ["The relaxed crystal is itself among the listed phases, one from Alexandria.", "No lower state came from starting with parallel spins."]}, "run_times": {"relaxation_and_ground_state": ["The learned potential PET-MAD, first guess at the structure, which DFT may not use (6 atoms): 18 s on 4 vCPUs (AMD EPYC).", "r²SCAN single point, 5 runs (6 atoms): from 9 s (200 k-points, light settings) to 15 s (200 k-points, spin-polarised, light settings) on 4 vCPUs (AMD EPYC), summing to 61 s.", "r²SCAN relaxation (6 atoms, 256 k-points, 4 steps): 16 s on 4 vCPUs (AMD EPYC).", "r²SCAN single point with band energies (6 atoms, 288 k-points, bands at 149 k-points): 22 s on 4 vCPUs (AMD EPYC).", "Together these used 7.8 vCPU-minutes."]}}